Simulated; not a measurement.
{"formula": "W2SeS3", "space_group": "P-6m2", "property": "Seebeck coefficient against doping and temperature", "of": {"carriers": "holes"}, "method": {"name": "Boltzmann equation at a constant relaxation time, on HSE06's bands with spin–orbit coupling, as our own script fitted them to its levels and r²SCAN's", "program": "The DFT code and BoltzTraP2 26.3.1", "known_error": "In our tests on 16 doped crystals with gaps under 1 eV in r²SCAN, it missed 66 measured coefficients by 20 μV/K in the median, and nine in ten by under 70. Our checks add no k-points between the lines that a note describes, so a value can occasionally be off by several times what they show, above all where many bands cross near an edge, as in a supercell."}, "notes": ["Each mass is that of one parabolic band with as many holes and the same conductivity or Seebeck coefficient.", "While one sign of carrier conducts, the coefficient depends on how the relaxation time changes with energy, and not on its length. The second set of values has scattering in proportion to the density of states, which in doped crystals missed measurements by more, nearly always falling short, and sometimes had the wrong sign.", "Doping only moves the Fermi level in the static crystal's bands, which is crude at 10²¹ per cm³. Phonon drag and polarons are left out, and whether the crystal can be so doped or so heated isn't calculated.", "The remaining notes are on the crystal's structure and ground state.", "With spin–orbit coupling a gap in r²SCAN+rVV10 is usually too narrow, so it needn't be nearer the real one than the gap without."], "caution": "Some of these results are doubtful; see the notes after them.", "values": {"net_doping_per_cm3": [1e+18, 1e+19, 1e+20, 1e+21], "seebeck_coefficient_microvolt_per_K": {"300 K": [410, 213, 50, null], "600 K": [479, 282, 110, 54], "900 K": [518, 340, 165, 83]}, "seebeck_coefficient_with_scattering_by_density_of_states_microvolt_per_K": {"300 K": [401, 203, 29, null], "600 K": [453, 255, 60, 1], "900 K": [483, 289, 94, 8]}, "seebeck_coefficient_by_axis_microvolt_per_K": {"a": {"300 K": [410, 213, 50, null], "600 K": [478, 281, 107, 53], "900 K": [515, 336, 160, 80]}, "c": {"300 K": [null, null, null, null], "600 K": [null, null, null, null], "900 K": [null, null, null, null]}}, "conductivity_over_relaxation_time_1e18_per_ohm_m_s": {"300 K": [0.045, 0.45, 3.7, null], "600 K": [0.041, 0.4, 3.5, 23], "900 K": [0.037, 0.36, 3.2, 22]}, "conductivity_over_relaxation_time_by_axis_1e18_per_ohm_m_s": {"a": {"300 K": [0.068, 0.67, 5.5, null], "600 K": [0.061, 0.6, 5.2, 30], "900 K": [0.055, 0.53, 4.7, 30]}, "c": {"300 K": [null, null, null, null], "600 K": [null, null, null, null], "900 K": [null, null, null, null]}}, "undoped_seebeck_coefficient_microvolt_per_K": {"600 K": -298, "900 K": -231}, "undoped_seebeck_coefficient_with_scattering_by_density_of_states_microvolt_per_K": {"600 K": 508, "900 K": 367}, "undoped_seebeck_coefficient_by_axis_microvolt_per_K": {"a": {"600 K": -286, "900 K": -220}, "c": {"600 K": null, "900 K": null}}, "undoped_conductivity_over_relaxation_time_1e18_per_ohm_m_s": {"600 K": 0.00013, "900 K": 0.0078}, "undoped_conductivity_over_relaxation_time_by_axis_1e18_per_ohm_m_s": {"a": {"600 K": 0.00019, "900 K": 0.011}, "c": {"600 K": null, "900 K": null}}, "undoped_carriers_of_each_sign_per_cm3": {"600 K": 1200000000000000.0, "900 K": 8.7e+16}, "fermi_level_below_the_valence_band_top_eV": {"300 K": [-0.07, -0.01, 0.14, null], "600 K": [-0.18, -0.06, 0.12, 0.49], "900 K": [-0.32, -0.14, 0.09, 0.47]}, "conductivity_mass_in_electron_masses": {"300 K": [0.62, 0.63, 0.77, null], "600 K": [0.69, 0.7, 0.81, 1.2], "900 K": [0.78, 0.78, 0.87, 1.3]}, "seebeck_mass_in_electron_masses": {"300 K": [0.52, 0.5, 0.36, null], "600 K": [0.45, 0.44, 0.43, 0.92], "900 K": [0.47, 0.47, 0.5, 0.96]}, "highest_power_factor_over_relaxation_time_1e10_W_per_m_K2_s": {"300 K": 2.1, "600 K": 6.7, "900 K": 15}, "doping_at_that_power_factor_per_cm3": {"300 K": 2e+19, "600 K": 1e+21, "900 K": 1e+21}, "seebeck_coefficient_at_that_power_factor_microvolt_per_K": {"300 K": 171, "600 K": 54, "900 K": 83}, "with_a_coefficient_of_at_least_100_microvolt_per_K": {"highest_power_factor_over_relaxation_time_1e10_W_per_m_K2_s": {"600 K": 4.4, "900 K": 13}, "doping_at_that_power_factor_per_cm3": {"600 K": 5e+19, "900 K": 5e+20}, "seebeck_coefficient_at_that_power_factor_microvolt_per_K": {"600 K": 158, "900 K": 101}}, "gap_of_these_bands_eV": 1.14}, "structure": {"cell": {"a": 3.2, "c": 25.322}, "sites": [["W", "1a", 0, 0, 0], ["W", "1b", 0, 0, 0.5], ["W", "2h", "1/3", "2/3", 0.2457], ["Se", "2h", "1/3", "2/3", 0.4328], ["S", "2g", 0, 0, 0.1844], ["S", "2g", 0, 0, 0.307], ["S", "2h", "1/3", "2/3", 0.0613]], "relaxed_in": "r²SCAN+rVV10", "starting_structure": "a calculated one from the Alexandria database"}, "ground_state": {"method": "r²SCAN+rVV10", "program": "dft", "energy_above_hull_meV_per_atom": 10, "magnetic_order": "none"}, "notes_on_the_results": {"notes": ["The bands are r²SCAN's, corrected by a fit to HSE06's own levels at 35 k-points. Near the edges the fit misses a point that is left out of it by about 2 meV, on average.", "The bands have a gap of 1.14 eV, against a gap of 0.88 eV in r²SCAN with spin–orbit coupling.", "The sums count the calculated bands' states within 1.2 eV of the band edges, with BoltzTraP2's limit on the Fermi function's argument (fd._FD_XMAX) set to 60. For the second set, our script finds the mean squared velocity at each energy in bins of 0.005 meV, on up to eight randomly shifted k-meshes.", "BoltzTraP2 interpolated the bands from 211 k-points that symmetry leaves distinct, and misses further points near the edges by about 3 meV. The crystal's lattice planes lie up to 25.3 Å apart, so each k-point near a band edge was put on a line of 16 across the zone, at right angles to those planes. As a check, the sums were repeated with lines of half as many, and with a Fourier series that is smoother from one line to the next, each time with other random shifts. That changes the given tables of Seebeck coefficients and conductivities by 4% or less, with a coefficient's size taken as at least 86 μV/K and at most 500. Any that it changes by over 5%, or doesn't give, is null, as is an axis's coefficient wherever its conductivity is. So is any mass or power factor that rests on one, or itself changes by over 10%, or whose best doping isn't settled. The values along an axis are null wherever it conducts under 2% as well as the best, since the fit's errors of a few meV can exceed the bands' own dispersion along it.", "The undoped crystal's own electrons and holes change the coefficient by 10 μV/K or more up to 10¹⁸ per cm³ at 900 K, and the second set's often at heavier doping and lower temperature too. Those values hang on the gap, and on giving electrons and holes the same relaxation time.", "The undoped values hang on the gap, and the coefficient above all on the assumption that electrons and holes have the same relaxation time. At 600 and 900 K the two sets disagree even in its sign, so the bands alone don't settle it. At 600 and 900 K they hold only for a perfect crystal, since a real one's defects can outnumber so few carriers. At 300 K so few carriers cross the gap that they aren't given.", "A Seebeck coefficient is also null where the Fermi level would lie over 0.5 eV beyond the gap, which wasn't calculated.", "The values without an axis are for grains of all orientations side by side. It can conduct under 5% as well along c as it does at best, so the coefficient there is of little use, and a few carriers of the other sign can set it.", "The highest power factor is sought among the dopings of 10¹⁷ to 10²¹ per cm³ that give the coefficient the carriers' own sign, and leave the Fermi level within 0.5 eV of the gap. At 600 and 900 K it is still rising at one of those limits. At 600 and 900 K its coefficient is under 100 μV/K in size, so the carriers' own conduction of heat would leave a poor thermoelectric.", "The remaining notes are on the crystal's structure and ground state.", "The crystal's relaxation began in space group P3m1 with 12 atoms in the primitive cell, and ended within 0.03 Å of the higher symmetry of space group P-6m2.", "At its size, the gap in r²SCAN+rVV10 is typically 20 to 40% too narrow, by our tests, and can be under half the real one."]}, "run_times": {"this_property": ["r²SCAN single point, 2 runs (12 atoms): 8 s (49 k-points) and 22 s (288 k-points) on 4 vCPUs (AMD EPYC).", "r²SCAN single point with band energies, 2 runs (12 atoms, 49 k-points): 9 s (bands at 6 k-points) and 18 s (bands at 53 k-points) on 4 vCPUs (AMD EPYC).", "r²SCAN+SOC single point with band energies, 5 runs (12 atoms, 49 k-points): from 13 s (bands at 7 k-points) to 75 s (bands at 77 k-points) on 16 vCPUs, summing to 3.7 min.", "r²SCAN+SOC single point with band energies, 2 runs (12 atoms, 49 k-points): 28 s (bands at 5 k-points) and 29 s (bands at 4 k-points) on 4 vCPUs (AMD EPYC).", "Gaussian-process model of a hybrid's correction to the bands, 3 runs: 1 to 2 s each on 4 vCPUs (AMD EPYC), summing to 5 s.", "HSE06+SOC single point with band energies, 2 runs (12 atoms, 25 k-points, light settings): 3.5 min (bands at 12 k-points) and 5.5 min (bands at 18 k-points) on 16 vCPUs (AMD EPYC).", "BoltzTraP2, band interpolation and Boltzmann transport, 3 runs (12 atoms, 22 bands): from 40 s (119 irreducible k-points) to 2.0 min (211 irreducible k-points) on 4 vCPUs (AMD EPYC), summing to 4.2 min.", "Together these used 3.8 vCPU-hours."]}}